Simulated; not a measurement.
{"molecule": "InMe(NHMe)", "what": "The cross section and rate for the ionisation of methyl(methylamido)indium by electrons, with its polarisability, in the gas", "formula": "C2H7InN", "ligands": {"Me": "methyl", "NHMe": "methylamido"}, "about": "Each species is calculated as one molecule in vacuum, in its lowest form found. Molecules are chosen to fill series, and some have never been made.", "series": ["The ions of MMe(NHMe), in the gas", "The ions of InMeX, in the gas", "The ions of InMeₙ(NHMe), in the gas"], "method": {"structure": "The lowest form found of the neutral, a doublet, from starts that the learned potential OrbMol-v2 proposed. It was relaxed in ωB97X-D3(BJ), in PySCF.", "cross_section": "The binary-encounter-Bethe (BEB) model of Kim and Rudd (Phys. Rev. A 50, 3954), a formula with no fitted constant, on the binding and kinetic energies of Hartree–Fock orbitals from PySCF 2.15.1. Those are in def2-TZVP. The level with the largest share (99%) of the orbital that ωB97X-D3(BJ)'s ion lacks is moved to ωB97M-V's vertical ionisation energy, as is any that lies above that, and the others keep Hartree–Fock's energies, which are often too deep. The rates depend strongly on those levels, so they're rougher than the peak. It's the total over all the ions that a collision gives, but leaves out excitation followed by autoionisation. Orbitals of like energies are listed together. Atoms beyond Ne have that basis uncontracted, and SBKJC core potentials, after Huo and Kim (Chem. Phys. Lett. 319, 576). Ionisation from those cores is left out.", "on_G₀W₀'s_levels": "The same sum, on ωB97X-D3(BJ)'s orbitals in that basis, with their binding energies from PySCF's G₀W₀ (density-fitted, by analytic continuation), and with no level moved. Each estimates a band of the photoelectron spectrum, without spin–orbit coupling, though beyond about 20 eV a real band often breaks up into satellites. Levels that DFT puts deeper than 40 eV only keep DFT's energies, and are marked so. A level's make-up is Löwdin's, in the free atoms' orbitals. Each spin has levels of its own, which only roughly stand for the ion's multiplets.", "dipole_and_polarisability": "ωB97M-V without its VV10 term, in PySCF, with all electrons in x2c-TZVPPall and diffuse functions. The polarisability is the electronic part alone, from the dipole in small static fields."}, "checks_against_measurements": ["On 13 measured peak cross sections of main-group molecules (etchants, CO2 and halides of Si, Ga, Ge and Sn), BEB on Hartree–Fock's levels is off by a mean of 1.54 Å² (20.6%), and it misses the limits that were set beforehand (20% in values, 50% in their differences, and 85% of those with the right sign). Its mean signed error is -9.8%, and its largest is 3.71 Å². Its differences between related molecules are 38% off, and 10 of the 11 that are clearly not zero have the right sign. On those 13, BEB on G₀W₀'s levels is off by 22.7%, and misses the limits too. On 7 more (alcohols, oxides of nitrogen and C2H2), which are too few to judge, the two are off by 12.5% and 20.6%, or 16.1% and 19.5% with a rough value for SiMe4.", "The rates, and the cross sections away from the peak, aren't checked.", "On 240 measured photoelectron bands up to 20 eV, of 50 small closed-shell molecules with no metal (matched in order), G₀W₀ is off by a mean of 0.24 eV (1.6%) and at most 1.0 eV, which passes the limit of 3% that was set beforehand. On 58 measured first bands of closed shells, many with heavy atoms, G₀W₀ is off by a mean of 0.15 eV (1.3%) and at most 0.5 eV, which passes the limit of 3% that was set beforehand. Radicals' aren't checked.", "On 16 measured polarisabilities (of hydrides, halides, three metallocenes and OsO4), ωB97M-V is off by a mean of 0.31 Å³ (3.6%), which passes the limit of 6% that was set beforehand, as do its trends. It had no case like this one, so this counts as unchecked."], "vertical_ionisation_energy_eV": {"ωB97M-V": 7.27, "PBE0-D3(BJ)": 7.25, "r²SCAN-D4": 7.3, "B2GP-PLYP-D3(BJ)": 7.22, "CCSD(T)": 7.24}, "Hartree–Fock_orbitals_[binding_eV,kinetic_eV,electrons]": [[7.7, 22.4, 1, "moved to the ionisation energy"], [9.2, 39.7, 2], [10.1, 32.0, 1], [11.2, 36.0, 1], [12.9, 32.1, 1], [13.4, 28.5, 1], [14.7, 30.1, 2], [14.8, 25.9, 2], [15.0, 32.2, 2], [15.4, 26.7, 2], [16.8, 31.5, 2], [23.4, 41.9, 2], [24.6, 41.5, 2], [27.3, 119.2, 9], [27.7, 112.2, 1], [30.7, 51.4, 2], [96.8, 89.6, 6], [144.1, 59.7, 2], [305.3, 436.0, 4], [422.0, 601.9, 2]], "BEB_cross_section_Å²": {"8 eV": 0.13, "10 eV": 0.599, "12 eV": 1.35, "15 eV": 2.56, "20 eV": 5.24, "30 eV": 8.84, "50 eV": 12.0, "70 eV": 12.7, "100 eV": 12.3, "200 eV": 9.92, "500 eV": 5.96, "1000 eV": 3.66}, "its_peak": {"eV": 74, "Å²": 12.7}, "BEB_rate_coefficient_for_Maxwellian_electrons_m³_per_s": {"kT = 2 eV": {"value": 7.5e-16, "with_the_methods'_highest_and_lowest_ionisation_energies": [7.4e-16, 7.7e-16]}, "kT = 3 eV": {"value": 4.2e-15, "with_the_methods'_highest_and_lowest_ionisation_energies": [4.2e-15, 4.3e-15]}, "kT = 5 eV": {"value": 2.1e-14, "with_the_methods'_highest_and_lowest_ionisation_energies": [2.1e-14, 2.1e-14]}, "kT = 10 eV": {"value": 9.5e-14, "with_the_methods'_highest_and_lowest_ionisation_energies": [9.5e-14, 9.5e-14]}}, "on_G₀W₀'s_levels": {"G₀W₀_levels_[binding_eV,kinetic_eV,electrons,make-up]": [[7.4, 25.6, 1, "36% In 5p, 30% In 5s"], [8.3, 40.6, 2, "78% N 2p"], [9.8, 36.0, 1, "46% C 2p, 23% N 2p"], [10.4, 38.6, 1, "44% C 2p, 28% N 2p"], [12.4, 29.9, 1, "35% C 2p, 24% H 1s"], [12.8, 28.5, 1, "42% C 2p, 27% H 1s"], [13.8, 28.9, 2, "53% C 2p, 33% H 1s"], [13.9, 26.6, 2, "58% C 2p, 38% H 1s"], [14.0, 34.1, 1, "39% C 2p, 31% N 2p"], [14.1, 35.5, 1, "37% N 2p, 34% C 2p"], [14.4, 27.1, 2, "55% C 2p, 30% H 1s"], [15.6, 32.2, 2, "36% N 2p, 32% C 2p"], [20.9, 44.9, 2, "34% H 1s, 26% C 2s"], [21.7, 48.0, 2, "42% C 2s, 35% H 1s"], [23.9, 115.6, 10, "94% In 4d"], [26.3, 50.9, 2, "47% N 2s"], [84.5, 89.9, 6, "100% In 4p", "DFT's"], [127.6, 60.5, 2, "99% In 4s", "DFT's"], [279.4, 435.5, 4, "99% C 1s", "DFT's"], [391.0, 601.4, 2, "100% N 1s", "DFT's"]], "BEB_cross_section_Å²": {"8 eV": 0.0941, "10 eV": 0.734, "12 eV": 1.57, "15 eV": 3.08, "20 eV": 6.07, "30 eV": 10.2, "50 eV": 13.5, "70 eV": 14.2, "100 eV": 13.7, "200 eV": 11.0, "500 eV": 6.58, "1000 eV": 4.03}, "its_peak": {"eV": 72, "Å²": 14.2}, "BEB_rate_coefficient_for_Maxwellian_electrons_m³_per_s": {"kT = 2 eV": 8.7e-16, "kT = 3 eV": 4.9e-15, "kT = 5 eV": 2.5e-14, "kT = 10 eV": 1.1e-13}, "agreement": "Its first level, at 7.39 eV, is 2% above ωB97M-V's vertical ionisation energy. Its peak is 12% above that on Hartree–Fock's levels, and its rate at kT = 3 eV is 17% above theirs."}, "in_ωB97M-V": {"dipole_moment_D": 0.18, "mean_polarisability_Å³": 12.4}, "atoms_in_ωB97X-D3(BJ)_Å": "In 0.000 0.000 0.000; C -0.251 1.301 -1.739; H -1.137 1.927 -1.642; H 0.637 1.930 -1.827; H -0.339 0.673 -2.628; C 2.579 -1.234 -1.215; N 1.637 -1.197 -0.110; H 3.600 -0.968 -0.909; H 2.279 -0.513 -1.982; H 2.623 -2.218 -1.701; H 1.869 -1.845 0.625", "run_times": ["ωB97X-D3(BJ) relaxations of a neutral species, with its vibrations, and its single points in four functionals and with spin–orbit coupling, and its ions at that structure, its Hartree–Fock orbitals and its dipole in small fields, in PySCF (11 atoms): 762 s on 4 vCPUs (AMD EPYC).", "ωB97X-D3(BJ) single points of a neutral and its cation, with the neutral's Hartree–Fock orbitals and G0W0 levels, in PySCF (11 atoms): 63 s on 4 vCPUs (Intel Xeon)."]}